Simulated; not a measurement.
{"formula": "Sr3V2O8", "space_group": "R-3m", "property": "thermal expansion", "method": {"name": "harmonic phonons by finite displacements in r²SCAN", "program": "Our DFT code for the forces and phonopy 4.13 for the interpolation, with our own scripts for the force constants and sums", "known_error": "In our tests of r²SCAN, 11 of 136 crystals with a measured structure had an imaginary mode, and in 7 crystals whose lowest mode was at 20i to 73i cm⁻¹, VASP's lay within 9 cm⁻¹ of it."}, "notes": ["The remaining notes are on the crystal's structure and ground state.", "In our tests on thirteen oxides of pentavalent V, the gap in r²SCAN was from 13% narrower than the measured one to 30% wider, and more often wider."], "caution": "Some of these results are doubtful; see the notes after them.", "values": {"mean_linear_expansion_at_300_K_1e-6_per_K": null}, "structure": {"cell": {"a": 5.609, "c": 20.12}, "sites": [["Sr", "3a", 0, 0, 0], ["Sr", "6c", 0, 0, 0.202], ["V", "6c", 0, 0, 0.4061], ["O", "6c", 0, 0, 0.3219], ["O", "18h", 0.1659, 0.8341, 0.5652]], "relaxed_in": "r²SCAN", "starting_structure": "a measured one from the Crystallography Open Database"}, "ground_state": {"method": "r²SCAN", "program": "our DFT code", "energy_above_hull_meV_per_atom": 0, "magnetic_order": "none"}, "notes_on_the_results": {"notes": ["No expansion was calculated, since the quasi-harmonic approximation needs every phonon to be real.", "There are imaginary modes at 4 of the 4 wavevectors that were calculated. The lowest calculated mode is 67i cm⁻¹ at Γ. It has 100% of its kinetic energy on O, and moves the atoms mostly perpendicular to c. O moves furthest. So the crystal would distort at 0 K, unless zero-point motion prevents it. Heat can make such a structure stable, which harmonic phonons can't show."]}, "run_times": {"this_property": ["Our DFT code, r²SCAN single point, 13 runs (13 atoms, 4×4×4 k-mesh): 9 to 23 s each on 4 vCPUs (AMD EPYC), summing to 4.2 min.", "Our DFT code, r²SCAN single point, 32 runs (26 atoms, 32 k-points): 12 to 22 s each on 16 vCPUs (AMD EPYC), summing to 8.2 min.", "Our DFT code, r²SCAN DFPT permittivity and Born charges with their ground state (13 atoms, 4×4×4 k-mesh, further k-points of its own for the field's response): 9 s on 4 vCPUs (AMD EPYC 9R45).", "phonopy, phonon spectrum and thermal properties from given force constants (13 atoms): 4 s on 4 vCPUs (AMD EPYC).", "phonopy, phonon density of states from given force constants (13 atoms): 3 s on 4 vCPUs (AMD EPYC).", "Together these used 2.5 vCPU-hours."]}}